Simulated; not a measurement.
{"formula": "InGa3P4", "space_group": "P-43m", "property": "barrier to an ion's migration", "of": {"ion": "In", "charge": 3, "mechanism": "vacancy", "path": "the easiest"}, "method": {"name": "r²SCAN in a supercell, on paths from nudged elastic bands in the learned potential PET-MAD", "program": "The DFT code, with UPET 0.3.1 and ASE 3.30 for the paths"}, "notes": ["The barrier is the least energy, above the lowest form of one isolated vacancy, at which the hops that were found join into an endless path. The energy to make the vacancy, its binding to other defects, and zero-point motion are left out.", "The supercell has 64 atoms and repeats every 11.1 Å, with the crystal's lattice held. The vacancy is made by removing In³⁺, against a uniform background charge, so no polaron goes with it. A real vacancy may take a lower charge than that.", "The potential's own values and the size corrections come from structures that the learned potential PET-MAD relaxed and DFT didn't. The potential was trained on r²SCAN, and has no notion of charge.", "Each energy has its own size correction, for the strain between the defect and its periodic copies, which the potential finds in a cell of 256 atoms. By a sum over point charges, the charge's interaction with its copies makes the barrier too high by about 5.3 eV divided by the static permittivity, which wasn't calculated.", "The search follows a limited number of forms and hops, and can miss a lower path.", "Fixed settings of the search for hops, unless a run says otherwise: BFGS relaxes the defect's forms to 0.015 eV/Å or for 150 steps, whichever comes first. A band starts with 5 to 9 images between its ends, and has springs of 1 eV/Å² and the improved tangent. FIRE moves it to 0.3 eV/Å or for 25 steps, and then, with its top image climbing and looser limits for the others, to 0.04 eV/Å or for 80 steps. A band that passes a resting place is split there. A top image that hasn't settled is then moved on its own, by BFGS. A hop is given up if its ends relax to other places, if over 0.12 eV/Å is left on its top image, or if an atom jumps over 2.2 Å between images. In a larger cell BFGS relaxes each form and saddle to 0.01 eV/Å or for 110 steps, with a saddle kept from moving along its band. Any band still running 120 minutes into the search is stopped, and so is any relaxation at 180 minutes.", "Fixed settings of DFT's correction of a hop: it takes up to 10 quasi-Newton steps, which start from the potential's force constants and move no atom over 0.2 Å. They end once the next is predicted to change the energy by under 0.02 eV, or 0.06 after the last that is allowed, and that change is added. A saddle whose first forces reach 0.15 eV/Å (rms) is also tested by a step off it, if any step is left.", "The remaining notes are on the crystal's structure and ground state.", "The gap in r²SCAN is typically 20 to 30% too narrow, by our tests."], "caution": "Some of these results are doubtful; see the notes after them.", "values": {"barrier_by_its_own_sites_alone_eV": 4.0, "path_crosses_the_crystal": "in all three directions", "hops_calculated_in_DFT": [{"between": "two In sites", "length_Å": 5.57, "direction": "along ⟨100⟩", "saddle_above_the_lowest_form_eV": 4.0}, {"between": "two In sites", "length_Å": 7.87, "direction": "along ⟨110⟩", "saddle_above_the_lowest_form_eV": 4.28}], "neighbours_of_the_moving_ion": {"at_the_limiting_saddle": "4 P at 2.50 Å and 4 Ga at 2.98 Å", "nearest_other_atom_there": "P at 4.38 Å", "nearest_P_there_had_they_not_moved": "2.45 Å", "nearest_P_when_it_is_on_its_lattice_site": "4 at 2.51 Å"}, "size_correction_in_the_barrier_eV": -0.23, "by_the_learned_potential_alone": {"barrier_by_its_own_sites_alone_eV": 4.09, "energies_along_the_limiting_hop_without_size_correction_eV": [0.0, 0.41, 1.54, 3.16, 4.08, 4.32, 4.03, 3.1, 1.47, 0.37, 0.0], "limiting_hop_bows_by_Å": 0.0}}, "structure": {"cell": {"a": 5.566}, "sites": [["In", "1a", 0, 0, 0], ["Ga", "3c", 0, 0.5, 0.5], ["P", "4e", 0.2602, 0.2602, 0.2602]], "relaxed_in": "r²SCAN", "starting_structure": "an ordered model of a disordered alloy, made by putting other elements into a structure from the Materials Project or the Crystallography Open Database and relaxing it with the learned potential PET-OMat"}, "ground_state": {"method": "r²SCAN", "program": "dft", "energy_above_hull_meV_per_atom": 25, "magnetic_order": "none"}, "notes_on_the_results": {"notes": ["Only hops between In's own sites were tried, and the limiting one is 5.57 Å long, while Ga has like sites 3.94 Å from them. A path by way of those is probably lower, so this needn't be In's real barrier. In three zinc-blende alloys, an ion's barrier by such long hops was 1.7 to 2.3 times that by short ones, at a composition where it had most of the sites.", "On the potential's vacancy and saddle, r²SCAN found forces of 0.14 eV/Å (rms). Relaxing them in r²SCAN moved atoms by up to 0.09 Å. That took 1 step for the vacancy and 1 step for the saddle.", "The potential's own barrier is rough, as any over 3 eV is, since a potential learns few cells that are so squeezed.", "In the supercell the potential has 4.32 eV for the saddle that limits its own easiest path, and on the same structures, with no atom moved, a second potential, PET-OMat, has 3.96 eV."]}, "run_times": {"this_property": ["The learned potential PET-MAD, relaxations and nudged elastic bands for a vacancy's hops (63 atoms, at least 2 paths, minima and saddles relaxed again with 255 atoms): 5.6 min on 16 vCPUs (AMD EPYC).", "The learned potential PET-MAD, finite-difference Hessian to precondition DFT's steps, 3 runs (63 atoms): 39 to 46 s each on 4 vCPUs (Intel Xeon), summing to 2.1 min.", "r²SCAN single point, 7 runs (63 atoms, 1 k-point, charged cell): 19 to 23 s each on 4 vCPUs (AMD EPYC), summing to 2.4 min.", "Together these used 1.8 vCPU-hours."]}}